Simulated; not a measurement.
{"formula": "BaCu2Se2", "space_group": "I4/mmm", "property": "lattice thermal conductivity", "of": {"temperature_K": 600}, "method": {"name": "the phonons' Boltzmann equation with three-phonon, four-phonon and isotope scattering, and wave-like tunnelling between branches, on forces from r²SCAN", "program": "The DFT code, phono3py 4.13 and FourPhonon 1.3, with our own scripts for the force constants", "known_error": "In our tests near 300 K, some in PBEsol, crystals that were too anharmonic for this method or had imaginary modes came out at 0.3 to 4 times the measured value."}, "notes": ["Wavevectors q are in the reciprocal axes of the conventional cell.", "The remaining notes are on the crystal's structure and ground state.", "A real form can lie above another if it is made at high pressure or temperature. DFT can also misrank two forms, as r²SCAN puts rutile above anatase, and hcp Co above bcc.", "r²SCAN puts Cu's and Ag's filled d levels too high, so such a compound's gap is typically 0.6 to 1.1 eV too narrow, and can close."], "caution": "Some of these results are doubtful; see the notes after them.", "structure": {"cell": {"a": 4.038, "c": 13.185}, "sites": [["Ba", "2a", 0, 0, 0], ["Cu", "4d", 0, 0.5, 0.25], ["Se", "4e", 0, 0, 0.3621]], "relaxed_in": "r²SCAN", "starting_structure": "a measured one from the Crystallography Open Database"}, "values": {"conductivity_W_per_m_K": null}, "ground_state": {"method": "r²SCAN", "program": "dft", "energy_above_hull_meV_per_atom": 28, "magnetic_order": "none"}, "notes_on_the_results": {"notes": ["The conductivity isn't settled, since in displacements as large as thermal motion's at 600 K the cubic forces are 41.4% of the harmonic ones, and we trust force constants of the lattice at rest only up to 30%. The fitted force constants give no imaginary phonon.", "Its phonons' widths are on average 63.0% of their frequencies, counting none as over 100%, where we trust this perturbation theory only up to 8%. Without four-phonon scattering, whose calculated rates are unsure once they are so high, the mean width would be 26.8%. The solution itself came to 0.25 W/(m K), as a mean over directions. That and the figures below may be far off, and count as no values. In our tests, crystals that were too anharmonic mostly came out at 0.4 to 0.9 times their measured conductivities, but CuI at 4 times. The force constants were fitted to the forces in 102 randomly displaced supercells, with Born charges found by perturbation theory with r²SCAN.", "By direction, the solution came to 0.26 W/(m K) in the plane of a and b, and 0.23 along c.", "The heat capacity is 1.91 MJ/(m³ K). In displacements as large as classical thermal motion's, the cubic forces are 41% of the harmonic ones. The strongest bonds set that figure, which says little of a loosely held atom. Over all the modes, most of which carry little heat, the phonons' widths are on average 63.0% of their frequencies, and would be 26.8% without four-phonon scattering. Four-phonon collisions make 60% of the scattering of those that carry the heat.", "Half of the heat is carried by phonons below 58 cm⁻¹, and nine tenths below 130, in a spectrum that reaches 184. Half is carried by free paths of over 0.38 nm, in modes that hold 3.2% of the heat capacity. Half is carried by phonons that are faster than 1.5 km/s, and half by those that live longer than 0.29 ps. These medians follow whichever modes still carry the heat, so more scattering can raise them.", "By frequency, in steps of 20 cm⁻¹ from zero, the shares of the heat are 18, 23, 11, 14, 14, 10, 4 and 5%, with 3% above 160. By branch, counted from the lowest at each wavevector, the first 6 carry 10, 19, 20, 5, 4 and 3%, and the other 9 together 39%.", "These are the 8 modes with the largest shares of the heat on this mesh of 2,890 wavevectors, each with its number of equivalent wavevectors, its frequency, speed and lifetime, and their joint share: branch 3 at q = (0, 0, 1/5), ×2, 20 cm⁻¹, 3.9 km/s, 6.9 ps, 6.9%; branch 3 at q = (1/17, 0, 0), ×4, 20 cm⁻¹, 4.1 km/s, 2.3 ps, 4.9%; branch 2 at q = (2/17, 1/17, 1/5), ×16, 24 cm⁻¹, 2.5 km/s, 0.94 ps, 1.9%; branch 2 at q = (1/17, 1/17, 1/5), ×8, 19 cm⁻¹, 2.4 km/s, 1.6 ps, 1.8%; branch 1 at q = (1/17, 0, 0), ×4, 7 cm⁻¹, 1.4 km/s, 6.8 ps, 1.7%; branch 3 at q = (1/17, 1/17, 0), ×4, 25 cm⁻¹, 3.5 km/s, 1.1 ps, 1.4%; branch 2 at q = (2/17, 1/17, 0), ×8, 23 cm⁻¹, 2.8 km/s, 0.88 ps, 1.2%; branch 3 at q = (1/17, 0, 1/5), ×8, 26 cm⁻¹, 3.5 km/s, 0.41 ps, 1.1%. The modes nearest Γ also stand for the longer waves that the mesh misses, so their shares, and those of the lowest frequencies, depend on the mesh. The four-phonon rates are sampled at random, so the lifetime and share of a mode that is scattered mostly that way can be far off.", "It would be 115% higher without four-phonon scattering, the same with one isotope of each element, and the same by relaxation times. Tunnelling between modes gives 69% of it, or 0.17 W/(m K), which is left out of the shares of the heat above. Our own correction for the longest sound waves, which phono3py's mesh samples poorly, gives 3% of the conductivity. In grains of 100 nm, whose walls scatter every phonon, it is 0.25 W/(m K), or 100% as much. Of the heat in those grains, tunnelling aside, half is carried below 61 cm⁻¹ and nine tenths below 131, and the lowest three branches carry 48%. With the bulk crystal's tunnelling, the conductivity within such a grain is 0.26 W/(m K) along a, 0.26 along b and 0.22 along c. Tunnelling isn't calculated again for the mean values without four-phonon scattering, with one isotope of each element and in grains, but is held at 0.17 W/(m K).", "By the fitted force constants, the lowest optical mode at Γ is 45 cm⁻¹, moving the atoms mostly perpendicular to c, with 68% of its kinetic energy on Cu and 32% on Se; and the lowest mode of the waves that double the cell, at the zone-boundary point q = (0, 0, 1), is 28 cm⁻¹, moving the atoms mostly perpendicular to c, with 41% of its kinetic energy on Cu, 30% on Ba and 29% on Se. Under 40 cm⁻¹ the fit can be off by tens of cm⁻¹, and can hide a weak instability.", "At 600 K its phonons are strongly damped. Heat then also shifts their frequencies, which is left out, and can change the value by a third or more.", "A separate calculation of its harmonic spectrum, by frozen waves, found no imaginary mode at its own wavevectors.", "The remaining notes are on the crystal's structure and ground state.", "Another structure of this formula, a measured one (COD 1521194) in space group Pnma, lies 27 meV per atom below the crystal."]}, "run_times": {"this_property": ["Drawing of randomly displaced supercells: 1 s on 4 vCPUs (AMD EPYC).", "r²SCAN single point, 102 runs: from 19 s (20 atoms, 12 k-points) to 50 s (30 atoms, 12 k-points) on 4 vCPUs (AMD EPYC), summing to 54 min.", "r²SCAN single point, 4 runs (30 atoms): from 24 s (3×3×3 k-mesh) to 37 s (36 k-points) on 16 vCPUs (AMD EPYC), summing to 2.0 min.", "r²SCAN DFPT permittivity and Born charges with their ground state (5 atoms, 400 k-points, 2,025-point k-mesh for the density and further k-points of its own for the field's response): 53 s on 16 vCPUs (AMD EPYC).", "phono3py and FourPhonon, phonon Boltzmann transport with three-phonon scattering and randomly sampled four-phonon processes, after a fit of force constants to given forces (5 atoms, 2,890 three-phonon q-points): 3.1 min on 16 vCPUs (AMD EPYC).", "Together these used 5.2 vCPU-hours."]}}